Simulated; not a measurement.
{"formula": "LaP2", "space_group": "P2_1/c", "property": "Bader charges", "method": {"name": "r²SCAN, with Bader's analysis of the density", "program": "our DFT code", "known_error": "In our tests on over 100 crystals, our DFT code's and VASP's mean charges of an element differed by 0.01 e in the median, and by about 0.3 e at most, in perchlorates, where our DFT code's match a calculation with all the electrons."}, "notes": ["Sites are numbered by element in the order of the structure's list, and are given only where an element's atoms differ by 0.05 e or more.", "A Bader charge is not an oxidation state: in a salt it's usually smaller, and in an alloy it also counts how the atoms share the space.", "Our own script averages the atoms' charges, and gives any maximum of the density on a bond between two like atoms of a non-metal or metalloid to those atoms."], "caution": "The crystal's structure or ground state is in some doubt; see the notes after the results.", "values": {"mean_charges_e": {"La": 1.67, "P": -0.83}, "charges_of_unlike_sites_e": {"P1": -0.62, "P2": -1.05}, "mean_basin_volumes_Å3": {"La": 21.5, "P": 23.8}}, "structure": {"cell": {"a": 4.158, "b": 6.688, "c": 10.311, "beta": 105.61}, "sites": [["La", "4e", 0.0815, 0.1833, 0.3596], ["P", "4e", 0.312, 0.6206, 0.4542], ["P", "4e", 0.4689, 0.1661, 0.6623]], "relaxed_in": "r²SCAN", "starting_structure": "a calculated one from the Alexandria database"}, "ground_state": {"method": "r²SCAN", "program": "our DFT code", "energy_above_hull_meV_per_atom": 11, "magnetic_order": "none"}, "notes_on_the_results": {"notes": ["The remaining notes are on the crystal's structure and ground state.", "The crystal lies 11 meV per atom above another structure of this formula, a measured one (COD 1540873) in space group Cc.", "In r²SCAN, a gap as narrow as this crystal's is often half the real one, or less."]}, "run_times": {"this_property": ["Our DFT code, r²SCAN single point with Bader charges (12 atoms, 144 k-points): 27 s on 4 vCPUs (AMD EPYC)."]}}